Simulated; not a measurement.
{"formula": "VN3S2Br2", "space_group": "P-1", "property": "band gap under pressure", "method": {"name": "r²SCAN+rVV10, from cells of slightly less and more volume with the shape and atoms relaxed, at 0 K", "program": "dft", "known_error": "In our tests of r²SCAN on nine mostly stiff crystals without moments, the gap's dE/d ln V was on average 1.0 eV from the measured one and its dE/dP 7 meV per GPa, though a soft crystal's error per GPa can be many times that."}, "notes": ["Its molecules, chains or layers are only weakly bound to one another, so the modulus, and any slope per GPa, is rough."], "caution": "The crystal's structure or ground state is in some doubt; see the notes after the results.", "values": {"gap_slope_with_pressure_meV_per_GPa": -84.5, "gap_slope_with_log_volume_eV": 1.35, "least_direct_gap_slope_with_log_volume_eV": 1.31, "hydrostatic_bulk_modulus_GPa": 16.0}, "structure": {"cell": {"a": 5.922, "b": 7.405, "c": 7.967, "alpha": 89.14, "beta": 80.05, "gamma": 71.31}, "sites": [["V", "2i", 0.2425, 0.4891, 0.3634], ["N", "2i", 0.0553, 0.1491, 0.8671], ["N", "2i", 0.0751, 0.3762, 0.61], ["N", "2i", 0.3426, 0.5953, 0.1852], ["S", "2i", 0.2216, 0.2052, 0.7124], ["S", "2i", 0.2298, 0.7609, 0.0669], ["Br", "2i", 0.2676, 0.1939, 0.2255], ["Br", "2i", 0.3284, 0.7177, 0.5638]], "relaxed_in": "r²SCAN+rVV10", "starting_structure": "a calculated one from the Materials Project"}, "ground_state": {"method": "r²SCAN+rVV10", "program": "dft", "energy_above_hull_meV_per_atom": 321, "band_gap_eV": 0.79, "magnetic_order": "none"}, "notes_on_the_results": {"notes": ["With 2% less and more volume (steps of 0.02 in ln V), and the shape and atoms relaxed, the pressure changes by +0.35 and −0.29 GPa, which is a bulk modulus of 16.0 GPa. Each 1% of volume changes a by 0.13%, b by 0.66% and c by 0.18%, and the angles too.", "The r²SCAN+rVV10 gap changes by −27 meV when squeezed and by +27 meV when stretched, so dE/d ln V is 1.35 eV and dE/dP is −84.5 meV per GPa.", "The least direct gap changes by −27 meV when squeezed and by +26 meV when stretched, so its dE/d ln V is 1.31 eV and its dE/dP is −81.6 meV per GPa.", "The remaining notes are on the crystal's structure and ground state.", "At its size, the gap in r²SCAN+rVV10 is typically 20 to 40% too narrow, by our tests, and can be under half the real one."]}, "run_times": {"this_property": ["r²SCAN+rVV10 relaxation in a fixed cell, 11 runs (16 atoms, 140 k-points): from 15 s (1 step) to 57 s (7 steps) on 16 vCPUs (AMD EPYC), summing to 5.9 min.", "r²SCAN+rVV10 single point with band energies, 3 runs (16 atoms, 80 k-points): from 13 s (bands at 81 k-points) to 13 s (bands at 78 k-points) on 16 vCPUs (AMD EPYC), summing to 39 s.", "Together these used 1.8 vCPU-hours."]}}